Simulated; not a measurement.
{"formula": "Sc4RhZn", "space_group": "F-43m", "property": "plasma frequency and Fermi velocity", "method": {"name": "r²SCAN", "program": "The DFT code and BoltzTraP2 26.3.1", "known_error": "In our tests on 28 metals, its plasma frequencies missed the measured ones by 13% in the median and were mostly too high, most of all in the magnets Fe and FeSn, at 1.7 and 2.6 times the measured."}, "notes": ["BoltzTraP2 interpolated the bands from 286 irreducible k-points. The sums over the Fermi surface are at 300 K, without spin–orbit coupling. The plasma frequency is Drude's, unscreened. All electrons are taken to have one mean free path λ, which isn't calculated. Correlations that make electrons heavier are left out."], "structure": {"cell": {"a": 12.462}, "sites": [["Sc", "16e", 0.1105, 0.1105, 0.1105], ["Sc", "24f", 0.3144, 0, 0], ["Sc", "24g", 0.5603, 0.25, 0.25], ["Rh", "16e", 0.8983, 0.8983, 0.8983], ["Zn", "16e", 0.3308, 0.3308, 0.3308]], "relaxed_in": "r²SCAN", "starting_structure": "a calculated one from the Alexandria database"}, "values": {"plasma_frequency_eV": 1.13, "rms_fermi_velocity_1e5_m_per_s": 1.02, "resistivity_times_mean_free_path_1e-16_ohm_m2": 43.0}, "ground_state": {"method": "r²SCAN", "program": "dft", "energy_above_hull_meV_per_atom": 12, "magnetic_order": "none"}, "notes_on_the_results": {"notes": ["On their own k-mesh, these sums have 0.94 states per eV and atom at the Fermi level."]}, "run_times": {"this_property": ["r²SCAN single point with band energies, 9 runs (24 atoms, 5×5×5 k-mesh): from 12 s (bands at 16 k-points) to 3.8 min (bands at 320 k-points) on 16 vCPUs, summing to 13 min.", "BoltzTraP2, band interpolation and Boltzmann transport, 5 runs (24 atoms): from 3 s (15 bands, 16 irreducible k-points) to 8 s (15 bands, 286 irreducible k-points) on 4 vCPUs (AMD EPYC), summing to 22 s.", "Together these used 3.5 vCPU-hours."]}}